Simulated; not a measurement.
{"formula": "AgV4O10", "space_group": "P1", "property": "a calculation that gave no result", "of": {"calculation": "a search for hops corrected in HSE06", "settings": {"ion": "Ag", "by": "interstitial", "directions": 1}}, "method": {"name": "a search for hops corrected in HSE06, for the crystal as relaxed in r²SCAN+U (U = 1 eV on V)", "program": "dft"}, "notes": ["The remaining notes are on the crystal's structure and ground state.", "r²SCAN+U can choose the wrong magnetic order, or give one to a crystal that really has none.", "A U can give moments to a compound with one d electron that really has none, as it does the metal SrVO₃, and VO₂, whose ions really pair.", "With a U, an order of the d orbitals can distort a crystal far more than it really does."], "caution": "Some of these results are doubtful; see the notes after them.", "structure": {"cell": {"a": 6.078, "b": 7.241, "c": 9.528, "alpha": 69.32, "beta": 85.13, "gamma": 73.01}, "sites": [["Ag", "1a", 0, 0, 0], ["Ag", "1a", 0.0089, 0.491, 0.0026], ["V", "1a", 0.2689, 0.8458, 0.691], ["V", "1a", 0.2707, 0.3428, 0.6952], ["V", "1a", 0.3409, 0.7391, 0.3488], ["V", "1a", 0.3418, 0.2411, 0.3452], ["V", "1a", 0.6859, 0.9943, 0.691], ["V", "1a", 0.6874, 0.4919, 0.694], ["V", "1a", 0.9315, 0.0882, 0.3527], ["V", "1a", 0.9318, 0.5864, 0.3536], ["O", "1a", 0.0037, 0.8034, 0.3826], ["O", "1a", 0.0059, 0.3083, 0.3836], ["O", "1a", 0.2245, 0.2654, 0.873], ["O", "1a", 0.2273, 0.7765, 0.8682], ["O", "1a", 0.2797, 0.4842, 0.4034], ["O", "1a", 0.282, 0.9739, 0.3989], ["O", "1a", 0.3351, 0.6044, 0.6519], ["O", "1a", 0.337, 0.0942, 0.6466], ["O", "1a", 0.3486, 0.8177, 0.1713], ["O", "1a", 0.3518, 0.3259, 0.167], ["O", "1a", 0.6079, 0.2731, 0.664], ["O", "1a", 0.6095, 0.7772, 0.6646], ["O", "1a", 0.6412, 0.6326, 0.4127], ["O", "1a", 0.6477, 0.1322, 0.4124], ["O", "1a", 0.7353, 0.3997, 0.8715], ["O", "1a", 0.739, 0.9012, 0.8678], ["O", "1a", 0.9149, 0.6748, 0.172], ["O", "1a", 0.9155, 0.1752, 0.1709], ["O", "1a", 0.9628, 0.4559, 0.6221], ["O", "1a", 0.9719, 0.955, 0.6195]], "relaxed_in": "r²SCAN+U (U = 1 eV on V)", "starting_structure": "a calculated one from the Materials Project"}, "ground_state": {"method": "r²SCAN+U", "program": "dft", "energy_above_hull_meV_per_atom": 13, "magnetic_order": "antiferromagnetic", "kind_of_order_is_decided_in_this_method": false}, "notes_on_the_results": {"notes": ["Those differ slightly, which adds to the error of any difference between the runs, and can by itself fail a check.", "No barrier is given for interstitial Ag, since in the supercell of one of the interstitial's forms, atoms over 4.5 Å from the interstitial ended with their orbitals filled otherwise than in the perfect crystal. The search ran in the learned potential PET-OMat, in a supercell of 120 atoms that repeats every 10.9 Å, with the crystal's lattice held. The interstitial is made by adding Ag⁺, against a uniform background charge. The lattice is r²SCAN+U's, and HSE06's own could give another barrier. r²SCAN+U by the DFT code ran first, and put the saddle that seems to limit the path at 0.39 eV above one form of the interstitial, which needn't be the lowest in r²SCAN+U, with no correction for the cell's size. That isn't HSE06's value. In PET-OMat the perfect supercell is slightly unstable: relaxed from small random shifts, its atoms end up to 0.09 Å from their sites, and its energy falls by 0.7 meV per atom, or 0.09 eV in all. The hops are those of the distorted supercell, with one of each kind standing for the rest. As the potential relaxes it in this supercell, without DFT, the interstitial can rest in several forms. Form A is a pair of Ag atoms 5.59 Å apart that share one Ag1 site. Form B, which is 0.09 eV higher, is a pair of Ag atoms 5.70 Å apart that share one Ag2 site. Form C, which is 0.13 eV higher, is at (0.56, 0.10, 0.04), with 4 O at 2.24 to 2.46 Å, 2 more O at 2.62 to 2.81 Å and 1 Ag at 2.90 Å. Form D, which is 0.16 eV higher, is a pair of Ag atoms 5.63 Å apart that share one Ag2 site. Form E, which is 0.18 eV higher, is at (0.57, 0.60, 0.04), with 5 O at 2.30 to 2.53 Å, 1 more O at 2.71 Å and 1 Ag at 2.90 Å. In HSE06, form A is the lowest, and form B is 0.13 eV higher. Energies are counted from the interstitial's lowest form, and the potential's values, in the same supercell, are in brackets. Those values, all of the potential's other figures below and the lengths of the hops come from structures that the potential relaxed and DFT didn't. The interstitial's hop calculated in HSE06 is one from form A to form B, in which 2 atoms move, but not in step, by 3.73 and 2.21 Å, with its saddle at 0.37 eV (0.36). The potential's own energies, on structures that it relaxed and DFT didn't, give 0.36 eV in this supercell. Taken as they stand, DFT's give a path along a at 0.37 eV. That figure fails a check, so it may be far off, and doesn't count as a value. The path also needs 2 other kinds of hop, with lower saddles, which only the potential calculated. In the supercell the potential has 0.36 eV for the saddle that limits its own easiest path, and on the same structures, with no atom moved, a second potential, MACE-MPA-0, has 0.33 eV.", "The remaining notes are on the crystal's structure and ground state.", "The crystal's relaxation began in space group Cm with 15 atoms in the primitive cell, and didn't keep that symmetry.", "The magnetic order is undecided, since the lowest states are too close to rank with confidence.", "Against the structure on which the magnetic orders were first compared, the lowest one's relaxation strains the crystal by up to 1.5% and shifts atoms by up to 0.12 Å."]}, "run_times": {"this_calculation": ["HSE06 single point, 2 runs (60 atoms, 4 k-points, spin-polarised): 61 to 76 s each on 16 vCPUs (AMD EPYC).", "HSE06 single point, 10 runs (121 atoms, 4 k-points, spin-polarised, charged cell): 6.7 to 14 min each on 32 vCPUs (Intel Xeon), summing to 99 min.", "r²SCAN+U single point, 8 runs (4 k-points, spin-polarised): from 9 s (60 atoms) to 2.5 min (121 atoms, charged cell) on 16 vCPUs, summing to 13 min.", "The learned potential PET-OMat, relaxations and nudged elastic bands for an interstitial's hops, then single points of the smaller cell in MACE-MPA-0 (121 atoms, at least 26 paths, minima and saddles relaxed again with 241 atoms): 69 min on 16 vCPUs (AMD EPYC).", "The learned potential PET-OMat, finite-difference Hessian to precondition DFT's steps, 3 runs (121 atoms): 2.2 to 2.4 min each on 4 vCPUs (AMD EPYC), summing to 6.9 min.", "r²SCAN+U single point, 3 runs (121 atoms, 4 k-points, spin-polarised, charged cell): 2.9 to 7.2 min each on 16 vCPUs, summing to 14 min.", "Together these used 79 vCPU-hours."]}}